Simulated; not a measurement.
{"formula": "Ti6O11", "space_group": "P-1", "property": "band gap", "method": {"name": "HSE06, without phonons or spin–orbit coupling", "program": "dft", "known_error": "In our tests on seven magnetic oxides of Ti or V, HSE06's gap was 0.9 to 2.2 eV wider than the measured one."}, "notes": ["The least direct gap is taken within one spin.", "HSE06 can hold up moments and open a false gap in a compound that is really a metal, as many with one d electron or a mixed valence are.", "Coordinates of k are in the reciprocal axes of the conventional cell.", "The remaining notes are on the crystal's structure and ground state.", "r²SCAN+U can choose the wrong magnetic order, or give one to a crystal that really has none.", "A U can give moments to a compound with one d electron that really has none, as it does the metal SrVO₃, and VO₂, whose ions really pair.", "With a U, an order of the d orbitals can distort a crystal far more than it really does."], "values": {"band_gap_eV": 0.77, "gap_type": "between opposite spins", "valence_top_at": "zone-boundary point k = (0, 0.5, 0.5)", "conduction_bottom_at": "Γ", "least_direct_gap_eV": 0.95, "least_direct_gap_at": "Γ", "sizes_of_the_largest_moments_within_atomic_spheres_μB": {"Ti": 0.67}}, "structure": {"cell": {"a": 5.307, "b": 7.526, "c": 21.008, "alpha": 87.87, "beta": 86.97, "gamma": 69.54}, "sites": [["Ti", "2i", 0.0467, 0.0171, 0.354], ["Ti", "2i", 0.0937, 0.0319, 0.0588], ["Ti", "2i", 0.1429, 0.3801, 0.2965], ["Ti", "2i", 0.1481, 0.0483, 0.2058], ["Ti", "2i", 0.1723, 0.3908, 0.115], ["Ti", "2i", 0.2098, 0.071, 0.5247], ["Ti", "2i", 0.2904, 0.4309, 0.4734], ["Ti", "2i", 0.3278, 0.1098, 0.8857], ["Ti", "2i", 0.3527, 0.4494, 0.7934], ["Ti", "2i", 0.3617, 0.1211, 0.7012], ["Ti", "2i", 0.4062, 0.4693, 0.9413], ["Ti", "2i", 0.4493, 0.4846, 0.6452], ["O", "2i", 0.0172, 0.338, 0.5187], ["O", "2i", 0.021, 0.3407, 0.2051], ["O", "2i", 0.0657, 0.0222, 0.8547], ["O", "2i", 0.072, 0.0254, 0.4446], ["O", "2i", 0.0844, 0.0294, 0.7288], ["O", "2i", 0.0909, 0.6972, 0.9322], ["O", "2i", 0.1342, 0.7132, 0.6531], ["O", "2i", 0.1529, 0.3837, 0.8792], ["O", "2i", 0.1843, 0.0602, 0.9669], ["O", "2i", 0.1944, 0.3903, 0.7066], ["O", "2i", 0.2356, 0.0784, 0.6185], ["O", "2i", 0.2704, 0.4235, 0.3826], ["O", "2i", 0.3142, 0.0962, 0.2928], ["O", "2i", 0.3169, 0.4382, 0.033], ["O", "2i", 0.3477, 0.1152, 0.121], ["O", "2i", 0.3649, 0.7894, 0.3487], ["O", "2i", 0.4091, 0.8031, 0.0682], ["O", "2i", 0.4233, 0.4755, 0.2712], ["O", "2i", 0.4227, 0.4759, 0.5551], ["O", "2i", 0.4335, 0.4777, 0.1453], ["O", "2i", 0.4729, 0.1577, 0.7933], ["O", "2i", 0.4848, 0.1605, 0.4811]], "relaxed_in": "r²SCAN+U (U = 1.4 eV on Ti)", "starting_structure": "a calculated one from the Open Quantum Materials Database"}, "ground_state": {"method": "r²SCAN+U", "program": "dft", "energy_above_hull_meV_per_atom": 15, "band_gap_eV": 0.26, "magnetic_order": "ferrimagnetic", "kind_of_order_is_decided_in_this_method": false}, "notes_on_the_results": {"notes": ["The valence top is in the majority spin, and the conduction bottom in the other.", "The remaining notes are on the crystal's structure and ground state.", "The crystal's relaxation began in space group C2/m with 34 atoms in the primitive cell, and didn't keep that symmetry.", "Another structure of this formula, a measured one (COD 1008195) in space group P-1 too but with its atoms arranged differently, lies 11 meV per atom below the crystal.", "Against the structure on which the magnetic orders were first compared, the lowest one's relaxation shifts atoms by up to 0.05 Å."]}, "run_times": {"this_property": ["HSE06 single point with band energies, 3 runs (68 atoms, 12 k-points, spin-polarised): from 3.3 min to 3.6 min (both of those: bands at 3 k-points) on 32 vCPUs (AMD EPYC), summing to 10 min.", "PBEsol+U single point, 2 runs (68 atoms, 6 k-points, spin-polarised): 15 to 22 s each on 16 vCPUs (AMD EPYC).", "PBEsol+U search for the lowest filling of the orbitals (68 atoms, 6 k-points, spin-polarised, light settings): 3.6 min on 16 vCPUs (AMD EPYC).", "Together these used 6.6 vCPU-hours."]}}